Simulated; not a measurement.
{"formula": "Li4Cu3CrO8", "space_group": "R-3m", "property": "band gap", "method": {"name": "HSE06, without phonons or spin–orbit coupling", "program": "dft", "known_error": "In our tests on 44 magnetic insulators of 3d metals, HSE06 missed the measured gap, mostly an edge of absorption, by 0.7 eV on average, and was usually too wide."}, "notes": ["HSE06 can hold up moments and open a false gap in a compound that is really a metal, as many with one d electron or a mixed valence are.", "The remaining notes are on the crystal's structure and ground state.", "r²SCAN can choose the wrong magnetic order, or give one to a crystal that really has none."], "structure": {"cell": {"a": 5.79, "c": 14.193}, "sites": [["Li", "3a", 0, 0, 0], ["Li", "9e", 0.5, 0, 0], ["Cu", "9d", 0.5, 0, 0.5], ["Cr", "3b", 0, 0, 0.5], ["O", "6c", 0, 0, 0.2437], ["O", "18h", 0.1639, 0.8361, 0.5755]], "relaxed_in": "r²SCAN", "starting_structure": "a calculated one from the Alexandria database"}, "values": {"band_gap_eV": 1.62, "gap_type": null, "least_direct_gap_eV": null}, "ground_state": {"method": "r²SCAN", "program": "dft", "energy_above_hull_meV_per_atom": 53, "band_gap_eV": 0.32, "magnetic_order": "antiferromagnetic"}, "notes_on_the_results": {"notes": ["Whether the gap is direct is left open, since the calculated cell, of 32 atoms, is nearly 8 copies of a smaller one, whose bands it folds together."]}, "run_times": {"this_property": ["HSE06 single point with band energies (32 atoms, 36 k-points, bands at 1 k-point, spin-polarised): 75 s on 16 vCPUs (Intel Xeon)."]}}